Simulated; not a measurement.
{"formula": "Al2Te5", "space_group": "Cmc2_1", "property": "dielectric response", "method": {"name": "r²SCAN perturbation theory for the field, and r²SCAN+rVV10 finite displacements for the vibrations, at 0 K", "program": "dft", "known_error": "In our tests against measurements, in r²SCAN, electronic permittivities of main-group and closed-shell compounds were typically 4% too high (65 crystals), and static ones from 20 to 40 were 16% off (20, mostly measured at room temperature)."}, "notes": ["In our tests on crystals that have gaps under 1.5 eV and no Pb or Bi, the electronic permittivity was up to 40% off.", "The indices and the reflectance, at normal incidence, hold well below the gap and above the vibrations, and the polarisability is by Clausius and Mossotti's relation. A single permittivity is a mean over directions, and the single index and the reflectance follow from the mean electronic permittivity. The principal indices are listed lowest first, and the birefringence is their spread.", "Tensors have x along a and y in the plane of a and b, and a Born tensor is that of the atom at its site's listed position, with a row for each direction of the field. An element's sites are numbered in the structure's order.", "The listed frequencies are harmonic, at Γ and transverse, with each degenerate set given once. Stability away from Γ wasn't calculated.", "The static permittivity is for a cell that keeps its shape, so it leaves out any part from a piezoelectric strain.", "The values leave out spin–orbit coupling.", "The remaining notes are on the crystal's structure and ground state.", "The gap in r²SCAN+rVV10 is typically 20 to 30% too narrow, by our tests.", "With spin–orbit coupling a gap in r²SCAN+rVV10 is usually too narrow, so it needn't be nearer the real one than the gap without."], "caution": "Some of these results are doubtful; see the notes after them.", "values": {"static_permittivity": 30.8, "electronic_permittivity": 10.6, "ionic_permittivity": 20.2, "refractive_index": 3.26, "principal_refractive_indices": [2.76, 3.003, 3.899], "birefringence": 1.139, "reflectance_below_the_gap": 0.281, "electronic_polarisability_Å3_per_formula_unit": 41.9, "static_permittivity_tensor": [[71.7, 0, 0], [0, 10.3, 0], [0, 0, 10.2]], "electronic_permittivity_tensor": [[15.2, 0, 0], [0, 7.62, 0], [0, 0, 9.02]], "born_charges_e": [{"site": "Al1", "mean": 2.19, "tensor": [[2.56, 0, 0], [0, 2.96, -1.03], [0, 0.14, 1.06]]}, {"site": "Al2", "mean": 2.14, "tensor": [[2.69, 0, 0], [0, 2.7, 0.97], [0, -0.48, 1.02]]}, {"site": "Te1", "mean": -1.42, "tensor": [[-2.25, 0, 0], [0, -1.01, 0.43], [0, -0.31, -1.02]]}, {"site": "Te2", "mean": -2.58, "tensor": [[-4.63, 0, 0], [0, -1.51, 0.45], [0, 0.73, -1.58]]}, {"site": "Te3", "mean": -2.15, "tensor": [[-4.31, 0, 0], [0, -1.18, 0.23], [0, 0.69, -0.95]]}, {"site": "Te4", "mean": 3.16, "tensor": [[8.08, 0, 0], [0, -0.88, 1.78], [0, 1.36, 2.28]]}, {"site": "Te5", "mean": -1.34, "tensor": [[-2.14, 0, 0], [0, -1.07, -0.52], [0, 0.04, -0.81]]}], "infrared_active_frequencies_cm-1": [21, 35, 43, 44, 46, 51, 53, 57, 75, 87, 88, 90, 90, 103, 114, 116, 124, 124, 142, 142, 144, 152, 243, 244, 244, 245, 312, 317, 341, 342, 383, 385], "permittivity_that_each_adds": [0.03, 0.02, 0.0, 0.0, 0.67, 0.0, 0.0, 17.4, 0.01, 0.0, 0.0, 0.01, 0.17, 0.02, 0.02, 0.02, 0.0, 0.12, 0.03, 0.0, 0.24, 0.17, 0.67, 0.0, 0.0, 0.03, 0.08, 0.06, 0.0, 0.34, 0.0, 0.0], "other_optical_frequencies_cm-1": [18, 48, 75, 77, 100, 243, 245], "highest_polar_longitudinal_frequency_cm-1": 385}, "structure": {"cell": {"a": 4.163, "b": 16.017, "c": 13.818}, "sites": [["Al", "4a", 0, 0.002, 0], ["Al", "4a", 0, 0.3867, 0.3529], ["Te", "4a", 0, 0.0153, 0.8073], ["Te", "4a", 0, 0.146, 0.5717], ["Te", "4a", 0, 0.2406, 0.2747], ["Te", "4a", 0, 0.307, 0.9225], ["Te", "4a", 0, 0.4003, 0.5465]], "relaxed_in": "r²SCAN+rVV10", "starting_structure": "a guess, made by putting other elements into another crystal's structure, and relaxing or resizing it with learned potentials"}, "ground_state": {"method": "r²SCAN+rVV10", "program": "dft", "energy_above_hull_meV_per_atom": 0, "magnetic_order": "none"}, "notes_on_the_results": {"notes": ["Light that passes straight through the layers has indices of 2.760 and 3.899, which differ by 1.139. The least direct gap is only 1.45 eV in r²SCAN+rVV10, whose gaps are usually too narrow, so the electronic permittivity and the figures that grow with it may be too large. In our tests r²SCAN's ε∞ was 7% above measurement in GaAs, but 29% in Cu₂O, whose band edge has d states.", "For a field straight across the layers the static permittivity is 10.2. Of the 20.2 that the ions add to the mean permittivity, 17.4 comes from the vibration at 57 cm⁻¹ (kinetic energy 100% Te). The lowest vibration that adds 0.1 or more is at 46 cm⁻¹ (91% Te), and adds 0.67. The polar vibrations' mean frequency, weighted by what each adds and taken over inverse squares, is 59 cm⁻¹.", "The lowest optical vibration's kinetic energy is 92% Te, and the highest one's 91% Al.", "The lowest frequency is too near zero to tell whether the crystal would distort, since for such a vibration a real one under 20 cm⁻¹ can't be told from an imaginary one."]}, "run_times": {"this_property": ["r²SCAN+rVV10 finite-difference Γ-point phonons with their ground state (14 atoms, 81 k-points): 4.7 min on 16 vCPUs (Intel Xeon).", "r²SCAN DFPT permittivity and Born charges with their ground state (14 atoms, 81 k-points, 300-point k-mesh for the density and further k-points of its own for the field's response): 11 min on 16 vCPUs (Intel Xeon).", "Together these used 4.2 vCPU-hours."]}}